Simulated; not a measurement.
{"formula": "MnBr2", "space_group": "R-3m", "property": "electric field gradients and quadrupole couplings", "method": {"name": "r²SCAN+U+rVV10 (U = 1.7 eV on Mn)", "program": "dft", "known_error": "In our tests on 74 crystals, none a known magnet or with a U, 83 quadrupole couplings lay typically 10% from the measured ones, but small ones can be far off, and in four salts with nearly degenerate d orbitals Fe's Mössbauer splittings were mostly 1.6 to 3 times too large."}, "notes": ["The gradients are for atoms at rest. Vzz is the tensor's principal value of largest size. A coupling is the size of eQVzz/h, for the isotope's tabulated quadrupole moment Q (Stone, IAEA, INDC(NDS)-0833, 2021).", "The gradients are those of the magnetic state, whose order, uneven filling of the orbitals or slight distortion can give a site a gradient or an asymmetry that the structure's symmetry forbids. Where it makes a site's atoms differ, the largest is given. An NQR line leaves out the hyperfine field of that order, which would split it.", "The remaining notes are on the crystal's structure and ground state.", "In our tests on five chlorides and bromides, the gap in r²SCAN with a U was up to 1.5 eV too narrow.", "r²SCAN+U+rVV10 can choose the wrong magnetic order, or give one to a crystal that really has none."], "structure": {"cell": {"a": 3.862, "c": 18.772}, "sites": [["Mn", "3a", 0, 0, 0], ["Br", "6c", 0, 0, 0.2525]], "relaxed_in": "r²SCAN+U+rVV10 (U = 1.7 eV on Mn)", "starting_structure": "a calculated one from the Materials Project"}, "values": {"sites": {"Mn": {"Vzz_1e21_V_per_m2": 0.33, "asymmetry": 0.0, "isotope": "55Mn", "quadrupole_coupling_size_MHz": 2.6, "highest_NQR_line_MHz": 0.781}, "Br": {"Vzz_1e21_V_per_m2": -3.26, "asymmetry": 0.0, "Vzz_axis": "along c", "isotope": "79Br", "quadrupole_coupling_size_MHz": 24.3, "highest_NQR_line_MHz": 12.2}}}, "ground_state": {"method": "r²SCAN+U+rVV10", "program": "dft", "energy_above_hull_meV_per_atom": 0, "magnetic_order": "antiferromagnetic"}, "notes_on_the_results": {"notes": ["By Löwdin's projections, Br's p orbital along the axis of Vzz holds 1.88 electrons, and the two across it 1.85 each on average. These counts move charge from anions to cations, so they compare only between sites with like neighbours, and to about 0.03 electron. In our tests an imbalance of under 0.2 electron followed the gradient poorly."]}, "run_times": {"this_property": ["r²SCAN+U+rVV10 single point with electric field gradients (6 atoms, 256 k-points, spin-polarised): 15 s on 4 vCPUs (AMD EPYC).", "r²SCAN+U+rVV10 single point (6 atoms, 256 k-points, spin-polarised): 24 s on 4 vCPUs (AMD EPYC).", "Together these used 2.6 vCPU-minutes."]}}